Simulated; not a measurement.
{"formula": "Sr2ScAlS5", "space_group": "Cmc2_1", "property": "refractive index and optical absorption", "method": {"name": "r²SCAN by independent particles, moved to HSE06's gap, without excitons, local fields, phonons or spin–orbit coupling", "program": "dft", "known_error": "In our tests on 54 crystals with direct gaps over 1.2 eV, it missed the refractive index measured below the gap by 3% on average, while Abbe numbers were about a quarter too high, and absorption near the edge was often only half the measured."}, "notes": ["The onsets share the error of HSE06's gap. In our tests on 150 semiconductors to which it gave 1 to 4 eV, HSE06 missed the measured gap by 0.3 eV on average, and was up to about 1 eV too narrow in ionic ones.", "The remaining notes are on the crystal's structure and ground state.", "The gap in r²SCAN is typically 20 to 30% too narrow, by our tests."], "values": {"refractive_index_at_long_wavelengths": 2.25, "electronic_permittivity": 5.06, "refractive_index_at_589_nm": 2.35, "refractive_index_at_589_nm_by_polarisation": {"along a": 2.38, "along b": 2.35, "along c": 2.33}, "birefringence_at_long_wavelengths": 0.04, "birefringence_at_589_nm": 0.051, "abbe_number": 17, "onset_of_direct_absorption_at_1_per_μm_eV": 3.5, "onset_above_band_gap_eV": 0.53, "onset_of_direct_absorption_at_10_per_μm_eV": 4.12, "direct_absorption_at_589_nm_per_μm": 0, "efficiency_of_an_ideal_solar_cell_0.5_μm_thick_by_direct_absorption_percent": 1.4}, "structure": {"cell": {"a": 3.864, "b": 17.317, "c": 12.316}, "sites": [["Sr", "4a", 0, 0.1164, 0], ["Sr", "4a", 0, 0.1298, 0.3616], ["Sc", "4a", 0, 0.2101, 0.6544], ["Al", "4a", 0, 0.4393, 0.2479], ["S", "4a", 0, 0.0495, 0.647], ["S", "4a", 0, 0.2919, 0.0176], ["S", "4a", 0, 0.3132, 0.3019], ["S", "4a", 0, 0.3516, 0.6769], ["S", "4a", 0, 0.5007, 0.4039]], "relaxed_in": "r²SCAN", "starting_structure": "a calculated one from the Alexandria database"}, "ground_state": {"method": "r²SCAN", "program": "dft", "energy_above_hull_meV_per_atom": 12, "magnetic_order": "none"}, "notes_on_the_results": {"notes": ["Every transition is moved up by 0.68 eV, which makes the least direct gap 3.12 eV, as in HSE06. The band gap in HSE06 is 2.97 eV, and without phonons nothing is absorbed between the two.", "The transition across r²SCAN's least direct gap, at Γ, is forbidden or nearly so: its Kane energy 2|p|²/m is under 0.01 eV. The first transition at that point whose mean Kane energy is 1 eV or more lies 0.92 eV higher.", "Direct absorption that is under 1 per μm, but can still matter in a thick piece, begins at the least direct gap of 3.12 eV.", "Some polarisation reaches 1 per μm at 3.45 eV, and at 3.72 eV all of them do, a spread of 0.27 eV. By axis, it is first reached at 3.52 eV along a, 3.72 eV along b and 3.45 eV along c.", "Up to 10 eV, the mean ε₂, smoothed, has peaks of 5.3 at 4.6 eV and 8.0 at 7.3 eV.", "Sunlight (AM1.5G) offers 2.0 mA/cm² above the band gap of 2.97 eV, of which a film 500 nm thick on a mirror, with no reflection at its front, absorbs 0.6 by direct transitions. With only the radiative loss of a perfect absorber with that gap, a film's efficiency would be 1.4%."]}, "run_times": {"this_property": ["HSE06 single point with band energies (18 atoms, 24 k-points, bands at 2 k-points): 37 s on 16 vCPUs (AMD EPYC).", "r²SCAN single point with independent-particle optics, 2 runs (18 atoms, 81 k-points): 50 s (1 k-point for the optics, 61 empty bands) and 19 min (107 empty bands) on 4 vCPUs (AMD EPYC).", "Together these used 89 vCPU-minutes."]}}